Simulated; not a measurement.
{"formula": "LuCo3B2", "space_group": "P6/mmm", "property": "sound speeds, the Debye temperature, and rough estimates of the thermal conductivity", "method": {"name": "Christoffel's equation for sound, starting from the crystal as relaxed in PBEsol", "program": "dft", "run_in": "PBEsol", "by_quantity": ["Debye temperature, longitudinal speed of sound, transverse speed of sound: PBEsol, from the elastic constants"], "in_general": "The elastic constants, from strained cells in the ground state's own method, give the speeds and the Debye temperature. Cahill's model gives the conductivity of a glass, and Slack's formula a rough one for the crystal, with no scattering calculated and the anharmonicity guessed from Poisson's ratio. In our test on 51 measured crystals, with r²SCAN's elastic constants, Slack's was typically off by a factor of 2.6, either way. The ground state's own program gives the stresses. Our own scripts fit the elastic constants to them, and apply the published formulas."}, "values": {"longitudinal_sound_speed_of_a_polycrystal_in_km/s": 6.5, "shear_sound_speed_of_a_polycrystal_in_km/s": 3.75, "Debye_mean_of_the_sound_speeds_in_km/s": 4.15, "highest_sound_speed_in_any_direction_in_km/s": 6.64, "lowest_sound_speed_in_any_direction_in_km/s": 3.31, "acoustic_impedance_of_a_polycrystal_in_MRayl": 65.3, "Debye_temperature_from_the_elastic_constants_in_K": 569, "least_lattice_thermal_conductivity_at_300_K_by_Cahill's_model_in_W/(m_K)": 1.33, "lattice_thermal_conductivity_at_300_K_by_Slack's_formula_in_W/(m_K)": null}, "structure": {"cell": {"a": 4.89, "c": 2.978}, "sites": [["Lu", "1a", 0, 0, 0], ["Co", "3g", 0.5, 0, 0.5], ["B", "2c", "1/3", "2/3", 0]], "relaxed_in": "PBEsol", "starting_structure": "a measured one from the Crystallography Open Database"}, "notes_on_the_results": {"notes": ["Sound, from the elastic constants by the DFT code's PBEsol: in a polycrystal 6.50 km/s lengthwise and 3.75 in shear, from a bulk modulus of 236 GPa, a shear modulus of 141 GPa and a density of 10.05 g/cm³. Its acoustic impedance is 65.3 MRayl.", "The three waves' speeds in km/s are 6.53, 3.98 and 3.90 along a; 5.98, 3.90 and 3.90 along c. Over all directions they range from 3.31 to 6.64.", "Debye temperature: 569 K, from a mean speed of 4.15 km/s, which is over the single crystal's directions and weights the slowest waves most.", "Cahill's model gives 1.33 W/(m K) at 300 K for the conductivity that its lattice would have as a glass, which is roughly the least that it could have.", "In PBEsol it is a metal, whose electrons carry and scatter heat, so Slack's estimate is left out."]}, "run_times": {"this_calculation": ["PBEsol relaxation in a fixed cell for the elastic constants, 4 runs (6 atoms, 4,508 k-points): from 3 s (1 step) to 77 s (3 steps) on 16 vCPUs, summing to 2.4 min."]}}